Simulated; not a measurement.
{"formula": "FeHfSbO6", "space_group": "P4_2nm", "property": "a calculation that gave no result", "of": {"calculation": "magnetocrystalline anisotropy", "settings": {"functional": "r2SCAN", "self-consistent": false}}, "method": {"name": "magnetocrystalline anisotropy, for the crystal as relaxed in r²SCAN+U (U = 2.5 eV on Fe)", "program": "dft"}, "notes": ["The remaining notes are on the crystal's structure and ground state.", "In our tests on oxides, the gap in r²SCAN with a U missed measured ones by 0.5 eV on average, and was about as often too wide as too narrow.", "r²SCAN+U can choose the wrong magnetic order, or give one to a crystal that really has none."], "structure": {"cell": {"a": 4.722, "c": 9.38}, "sites": [["Fe", "2a", 0, 0, 0], ["Hf", "2a", 0, 0, 0.3309], ["Sb", "2a", 0, 0, 0.6662], ["O", "4c", 0.1892, 0.1892, 0.8293], ["O", "4c", 0.1957, 0.1957, 0.5063], ["O", "4c", 0.2018, 0.2018, 0.1645]], "relaxed_in": "r²SCAN+U (U = 2.5 eV on Fe)", "starting_structure": "a guess, made by putting other elements into another crystal's structure, and relaxing or resizing it with learned potentials"}, "ground_state": {"method": "r²SCAN+U", "program": "dft", "energy_above_hull_meV_per_atom": 25, "magnetic_order": "antiferromagnetic"}, "notes_on_the_results": {"notes": ["The anisotropy is not settled, since the spins' response to spin–orbit coupling comes out unstable. An unstable response may be the method's fault, or the calculated collinear order may be no minimum."]}, "run_times": {"this_calculation": ["r²SCAN single point with force-theorem magnetic anisotropy, stopped by an error, 3 runs (36 atoms, 45 k-points, spin-polarised): 2.6 to 3.5 min each on 16 vCPUs (AMD EPYC), summing to 9.2 min."]}}